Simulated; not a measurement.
{"title": "The residual resistivity of amorphous Ru36W24N40", "composition, at.%": {"Ru": 35.7, "W": 24.3, "N": 40.0}, "series": ["The residual resistivity of amorphous Ru–W–N with Ru:W about 3:2", "The residual resistivity of amorphous Ru–W–N with about 40 at.% N"], "method": "The Kubo–Greenwood formula, summed by our own script on the levels and velocities of plane-wave PAW DFT in VASP 6.6.1, in r²SCAN, PBEsol and LDA, all on structures that PBEsol relaxed at 520 eV on 2×2×2 k-points. Each method has one self-consistent run on each cell, on 8 other inequivalent k-points, at 400 eV, with a Gaussian smearing of 0.1 eV and the PBE PAW datasets N, Ru and W. The runs have no spin, and no moments were tried. A periodic cell conducts perfectly by itself, so each one's conductivity, as a mean over directions, was summed with an added scattering rate η of 0.1 to 0.5 eV (a Lorentzian's half width), and fitted to 1/(ρ + aη) + cη. The result is the cells' mean ρ, and the extrapolation is our own. The atoms are at rest, so it leaves out phonons, as well as grain boundaries, surfaces, spin–orbit coupling and localisation beyond the cell.", "structures found by": "Three glasses of 140 atoms in a cube were quenched on the learned potential PET-MAD-XS, which has no spin, with every mass set to 40 u. Each random packing was held at 4200 K for 4 ps, cooled to 1260 K at a fixed volume, in 20 ps, and then further at zero pressure. The learned potential PET-MAD relaxed its atoms, and PBEsol then relaxed those and its volume. That is a far faster quench than any real one, and a deposited film may be less dense, differently ordered, partly crystalline or of several phases.", "our tests": "We haven't tested the size of the glass's cell, or the speed of its quench.", "lab check": "This method missed its lab check on glasses. r²SCAN (or PBEsol, for one with moments) was off by a factor of 1.5 on average, where our limit for passing is 1.35, against the measured resistivities of 14 amorphous alloys of transition metals with Si, Al or N. It was too low for 12 of them, and sevenfold too low for the richest in Si. It also put two of Ti with Si in the wrong order, among three pairs that differ only in composition. All were of two elements, only one had N, and none had Cu, Ru, Rh, Ir, B, C, O or two transition metals.", "results": {"r²SCAN": {"the residual resistivity, in µΩ·cm": 232, "the same from each cell alone, µΩ·cm": [244, 222, 232], "the same from η of 0.2 to 0.6 eV, µΩ·cm": 227, "states at the Fermi level, per eV and atom": 0.49}, "PBEsol": {"the residual resistivity, in µΩ·cm": 216, "the same from each cell alone, µΩ·cm": [225, 208, 215], "the same from η of 0.2 to 0.6 eV, µΩ·cm": 211, "states at the Fermi level, per eV and atom": 0.53}, "LDA": {"the residual resistivity, in µΩ·cm": 215, "the same from each cell alone, µΩ·cm": [223, 207, 214], "the same from η of 0.2 to 0.6 eV, µΩ·cm": 210, "states at the Fermi level, per eV and atom": 0.53}}, "the methods' range, as % of their mean": 8, "each element's rough share of the states at the Fermi level within the atoms' spheres, in r²SCAN, %": {"Ru": 66, "W": 26, "N": 8}, "the relaxed cells, in PBEsol": {"density, g/cm³": 11.9, "shortest and typical distance from an atom of the first element to the nearest of the second, Å": {"W–W": [2.63, 2.91], "W–Ru": [2.38, 2.63], "W–N": [1.84, 1.98], "Ru–Ru": [2.39, 2.59], "Ru–N": [1.89, 2.0], "N–N": [2.38, 2.63]}}, "the first cell": {"vectors, Å": [[11.877, 0.0, 0.0], [0.0, 11.877, 0.0], [0.0, 0.0, 11.877]], "atoms, Å": [["N", 2.68, 3.32, 5.46], ["N", 8.72, 1.7, 7.01], ["N", 5.15, 6.19, 11.41], ["N", 6.81, 2.33, 9.41], ["N", 8.21, 5.27, 7.52], ["N", 10.37, 2.58, 0.39], ["N", 0.38, 1.27, 3.41], ["N", 9.35, 1.37, 3.91], ["N", 11.39, 0.46, 6.75], ["N", 9.81, 3.79, 2.47], ["N", 7.51, 4.13, 4.56], ["N", 0.41, 6.56, 2.41], ["N", 7.31, 1.61, 1.46], ["N", 11.51, 10.03, 2.77], ["N", 2.73, 10.08, 7.13], ["N", 3.69, 0.74, 5.1], ["N", 3.45, 7.68, 6.18], ["N", 11.13, 3.82, 7.6], ["N", 4.26, 7.46, 2.72], ["N", 0.59, 4.16, 2.85], ["N", 6.73, 8.28, 4.96], ["N", 6.39, 11.45, 7.13], ["N", 5.63, 10.23, 2.3], ["N", 11.32, 6.6, 0.2], ["N", 0.72, 3.33, 10.79], ["N", 11.55, 9.78, 8.82], ["N", 1.42, 5.44, 7.0], ["N", 10.1, 9.05, 0.83], ["N", 3.54, 2.54, 10.71], ["N", 2.2, 11.69, 9.63], ["N", 6.09, 0.01, 4.47], ["N", 9.62, 6.07, 5.17], ["N", 1.83, 8.29, 9.34], ["N", 1.78, 8.68, 2.66], ["N", 1.28, 0.54, 0.65], ["N", 2.41, 7.21, 0.11], ["N", 10.81, 6.44, 7.6], ["N", 1.63, 2.49, 8.36], ["N", 0.69, 9.43, 11.81], ["N", 10.26, 0.21, 1.39], ["N", 4.89, 7.21, 8.34], ["N", 4.3, 1.06, 7.76], ["N", 11.72, 0.79, 10.03], ["N", 3.83, 0.57, 1.35], ["N", 5.72, 4.96, 8.15], ["N", 10.4, 7.81, 9.84], ["N", 4.87, 9.69, 8.56], ["N", 7.88, 6.85, 10.06], ["N", 4.98, 5.12, 5.48], ["N", 7.27, 4.46, 11.03], ["N", 8.03, 8.19, 7.59], ["N", 6.3, 2.7, 6.37], ["N", 2.87, 4.79, 9.44], ["N", 4.28, 9.84, 4.51], ["N", 11.09, 3.49, 5.09], ["N", 2.39, 11.33, 3.22], ["Ru", 2.49, 8.97, 11.07], ["Ru", 8.35, 9.21, 5.97], ["Ru", 0.78, 9.78, 6.87], ["Ru", 3.92, 10.75, 9.87], ["Ru", 1.48, 7.29, 6.21], ["Ru", 6.27, 10.73, 10.85], ["Ru", 7.18, 9.31, 3.21], ["Ru", 8.94, 10.65, 0.73], ["Ru", 9.58, 9.17, 8.4], ["Ru", 3.07, 5.15, 5.92], ["Ru", 7.39, 4.19, 9.01], ["Ru", 6.93, 3.49, 0.86], ["Ru", 10.43, 10.78, 5.85], ["Ru", 5.24, 8.39, 9.99], ["Ru", 7.98, 8.71, 10.68], ["Ru", 2.15, 6.54, 10.2], ["Ru", 8.49, 11.61, 7.19], ["Ru", 4.25, 10.4, 0.78], ["Ru", 4.68, 5.03, 1.08], ["Ru", 4.38, 7.69, 0.64], ["Ru", 4.71, 0.84, 11.43], ["Ru", 4.27, 5.64, 3.66], ["Ru", 6.22, 4.19, 3.08], ["Ru", 2.52, 3.98, 2.28], ["Ru", 11.75, 5.11, 10.75], ["Ru", 10.79, 8.12, 6.13], ["Ru", 1.66, 10.41, 1.6], ["Ru", 10.95, 6.87, 3.82], ["Ru", 8.2, 11.59, 4.24], ["Ru", 0.66, 0.31, 5.21], ["Ru", 8.84, 1.92, 8.96], ["Ru", 8.52, 5.29, 1.91], ["Ru", 8.05, 2.28, 5.26], ["Ru", 1.44, 5.63, 4.05], ["Ru", 6.32, 1.54, 3.24], ["Ru", 9.58, 6.44, 11.09], ["Ru", 9.8, 9.23, 3.82], ["Ru", 3.9, 2.44, 4.06], ["Ru", 0.47, 3.07, 0.77], ["Ru", 6.55, 8.98, 0.79], ["Ru", 2.69, 1.72, 6.63], ["Ru", 6.72, 11.58, 1.38], ["Ru", 4.57, 2.57, 1.61], ["Ru", 6.29, 6.85, 2.4], ["Ru", 7.4, 1.35, 11.2], ["Ru", 5.26, 7.06, 5.64], ["Ru", 11.45, 2.57, 9.24], ["Ru", 8.76, 7.84, 1.63], ["Ru", 3.13, 8.18, 4.27], ["Ru", 2.55, 4.09, 11.43], ["W", 1.07, 2.95, 4.36], ["W", 3.32, 8.49, 8.06], ["W", 5.4, 1.07, 6.09], ["W", 8.23, 7.09, 4.13], ["W", 6.84, 9.74, 8.22], ["W", 9.22, 3.8, 11.12], ["W", 4.42, 11.54, 3.19], ["W", 5.42, 3.15, 10.74], ["W", 11.45, 5.38, 6.03], ["W", 9.43, 4.32, 4.29], ["W", 2.75, 10.84, 5.38], ["W", 0.05, 7.8, 8.56], ["W", 10.52, 2.2, 6.59], ["W", 0.56, 9.24, 4.38], ["W", 10.69, 11.84, 3.29], ["W", 0.96, 11.3, 11.07], ["W", 10.23, 0.74, 11.33], ["W", 7.11, 6.31, 0.03], ["W", 4.55, 5.72, 9.64], ["W", 6.02, 0.63, 8.92], ["W", 8.58, 11.18, 9.89], ["W", 6.85, 6.73, 8.33], ["W", 10.87, 11.6, 8.56], ["W", 9.85, 4.89, 8.67], ["W", 10.58, 9.54, 10.82], ["W", 2.15, 1.24, 2.23], ["W", 11.81, 8.36, 1.58], ["W", 11.13, 5.11, 1.58], ["W", 3.11, 1.4, 9.19], ["W", 2.49, 6.77, 1.99], ["W", 1.18, 4.44, 8.62], ["W", 9.16, 1.9, 1.89], ["W", 6.02, 10.15, 5.46], ["W", 6.68, 4.53, 6.4]]}, "run_times": ["melting and quenching, on the learned potential PET-MAD-XS, 3 runs (140 atoms): 1,352 to 1,382 s each on 4 vCPUs (AMD EPYC).", "relaxations with the learned potential PET-MAD, and not DFT, 3 runs (140 atoms): 27 to 42 s each on 4 vCPUs (AMD EPYC, Intel Xeon).", "PBEsol relaxation, in VASP, 8 runs (140 atoms): 392 to 3,611 s each on 32 vCPUs (AMD EPYC).", "r²SCAN single point with optical matrix elements, in VASP, 3 runs (140 atoms): 1,156 to 1,887 s each on 32 vCPUs (AMD EPYC).", "PBEsol single point with optical matrix elements, in VASP, 3 runs (140 atoms): 663 to 1,142 s each on 32 vCPUs (AMD EPYC).", "LDA single point with optical matrix elements, in VASP, 3 runs (140 atoms): 702 to 2,543 s each on 32 vCPUs (AMD EPYC, Intel Xeon)."]}